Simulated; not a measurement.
{"film": "amorphous Ga–Zn oxide (Ga:Zn = 1:5)", "defect": "an added O₂ molecule", "series": "O₂ molecules in amorphous Ga–Zn oxide (Ga:Zn = 1:5), from site to site", "method": "Plane-wave PAW DFT in our DFT code, at the one k-point (¼, ¼, ¼) and at the film's own fixed lattice. r²SCAN found the structures, with the middle of a smooth cutoff at 330 eV in the searches and then at 540 eV. HSE06, DD-PBE0 and HISS are single points at those structures, at 510 eV. DD-PBE0 has 1/ε∞ = 0.288 of exact exchange, by the film's calculated ε∞, and HISS is a double range-separated hybrid. An even number of electrons was relaxed without spin, and then tested for a lower magnetic state in r²SCAN, but not in the hybrids. \"HSE06, relaxed\" is no single point, but has each structure converged again in HSE06. At each charge DFT relaxed starting structures about the site. Where a first round of those gave a form of the wanted sort, with an even number of electrons, a learned potential proposed more. The lowest form of that sort was taken, which needn't be the lowest in the cell. Where hops were searched, it then settled, step by step, into any lower minimum that it reaches with its charge kept, either over less than 0.2 eV or, if that minimum is no hop away, by a way no higher than its lowest hop. The film wasn't annealed about it. The two added O stay bonded: as a molecule at 0, a superoxide at −1 and a peroxide at −2. Unlike other even forms, the molecule was relaxed with spin, as a triplet, and has to keep at least 1.4 of its spin of 2 on its own atoms. Two separate added O may lie lower, and so may the charge −4, as two oxide ions. The first starts lay within about 3.5 Å of the chosen O, and were followed wherever they relaxed to. No dispersion correction was added, which would lower a molecule's energy in the film. Its turning and rattling are treated as harmonic vibrations, which is crude in a wide void. A formation energy has the Fermi level at the same method's conduction edge, counts O from ½O₂ at rest, and has Kumagai and Oba's correction for a charge's images. A level (q/q′) is the Fermi level at which those charges' lowest forms tie. Unless they say otherwise, levels are counted from the same method's conduction edge in the perfect cell, with its atoms at rest, so a positive one is in the band. The valence edge is that cell's highest filled level, and a level under it means that the holes would rather be in the band. Two charges' forms may lie at different places, and what is calculated from both then includes the energy of that move. The edges are from a 2×2×2 mesh through Γ. Electrons that spread over more than a quarter of the atoms are the band's, and give no value. Atoms' charges and spins, lengths and harmonic wavenumbers are r²SCAN's, the last with all but the defect's own atoms held. A free energy adds the ideal gases, those atoms' modes and an O₂'s spin states, less the chosen O's three modes for each O of the film that those atoms include or replace, and no other change in the film's vibrations or edges. To see whether the glass itself had relaxed, each of r²SCAN's forms was undone and relaxed, which can miss a gain. A form one hop away wasn't, and may include one. It's the end of a hop that was recorded, and others may end lower. In, Ga and Zn count as bonded to O, F or N within 2.65, 2.35 and 2.5 Å, and to Cl within 0.35 more. Two anions are bonded within 2.1 Å, or 2.3 with Cl. A metal's count of O leaves out an added O₂. Its bond to O is broken or made if it passes that length by 0.15 Å on both sides. Coordinates are in Å from the middle of the defect's anions, or from the O that has most of a lone hole, as are a form's distances to the chosen site and to other forms. The film's change leaves out any atom that is added or taken out, with its bonds.", "film's_making": "The film is modelled by 7 cubic, periodic and stoichiometric cells of 150 atoms, with no surface and no hydrogen of their own. A learned potential cooled each from a melt, at 30 K/ps from 1,900 to 700 K, at no pressure. Most compositions were cooled more slowly, but those like this one then tend to crystallise. 1 more of this film's cells was dropped for beginning to crystallise. r²SCAN relaxed the cells to zero pressure, though a cube keeps a shear stress of about 1 GPa, and aged them: it put a vacancy (neutral, and +2) or a proton at each O, or a hydride beside each metal atom, relaxed, undid that and relaxed again, and kept any form that was over 0.04 eV lower with no O–O or metal–metal bond. A wider search can still find lower ones. A sputtered or ALD film isn't made so, and its structure may differ.", "known_errors": "At 30 sites of ten such defects in three compositions, r²SCAN's search was repeated with up to twice the starts and other random shakes. Of their 55 forms, 51 kept their energy within 0.05 eV. The other four differed by 0.3 to 0.5 eV (20 to 35% of r²SCAN's mean gap), two each way, so a search can miss a lower form. In cells four times as large, relaxed again in r²SCAN at the lower cutoff and with no new search, 55 formation energies moved by 0.13 eV, and 39 levels by 0.12 (root mean squares; both about 9% of that gap). Those of charged added O, of two holes and of two trapped electrons moved by up to 0.5. At the same structures, 16 r²SCAN levels differed in VASP by 0.04 eV, and 47 formation energies by 0.08 (root mean squares; 3 and 6% of that gap). From each method's conduction edge, 27 two-electron levels of added O, and of N, F or Cl in an O's place, lay on average 0.60 eV higher in r²SCAN than in the RPA with G₀W₀'s edge, and 0.42 higher in HSE06 (20 and 14% of G₀W₀'s gap). DD-PBE0's and HISS's differed from the RPA's by 2 and 4% of it (root mean squares).", "lab_check": "No energy or level of this defect in an amorphous film was compared with a measurement, so those and their trends with composition are unchecked. We found no sound measured energy of a peroxide of In, Ga or Zn. In crystals, the enthalpies of making Li₂O₂, SrO₂ and BaO₂ from their metals' oxides and O₂ were compared with measured ones, at 298 K and with r²SCAN's harmonic modes. HSE06's were too high by 0.29 eV for each added O (a root mean square; 49% of their size), which misses our bar of 0.2 eV, DD-PBE0's by 49%, HISS's by 41% and r²SCAN's by 27%. HSE06's changes between metals were off by 17% of the measured changes, within our bar of 50%. HSE06's gap of amorphous InGaZnO₄ is 21% under measured ones, and DD-PBE0's and HISS's are 8 to 9% over.", "cell": {"atoms": "Ga12 Zn60 O78", "side_Å": 12.34, "film's_density_g/cm³": 5.27}, "site": "cell 5, site 83, an O that was chosen beside its cell's widest void", "cell's_gap_eV": {"r²SCAN": 1.3, "HSE06": 2.52, "DD-PBE0": 3.59, "HISS": 3.4, "HSE06, relaxed": 2.54}, "calculated_static_permittivity_in_the_correction": 11.1, "charges": [{"charge": "0", "starting_structures": "28, of which 2 shared their charge with a band, or had another spin on the molecule", "it_is": "a triplet O₂ molecule", "bonds": ["O–O at 1.228 Å"], "its_anions": [{"atom": "O", "its_metals_(and_how_many_O_each_has)": "none", "Bader_charge_e": -0.1, "spin": 0.86}, {"atom": "O", "its_metals_(and_how_many_O_each_has)": "Zn at 2.47 Å (5 O)", "Bader_charge_e": -0.16, "spin": 0.79}], "from_the_chosen_site_Å": 4.41, "film's_change": {"furthest_move": "O by 0.62 Å", "move_over_0.5_Å": "1 O", "bonds_broken": "1 Zn–O", "bonds_made": "1 Zn–O"}, "atoms_within_3.5_Å_xyz": "O 0.59 0.16 0.02; O -0.59 -0.16 -0.02; O -0.44 2.58 0.52; Zn -0.64 -2.63 0.00; O -0.14 -2.10 1.80; Zn -1.33 -0.36 -2.44; Zn 1.57 -1.02 -2.13; Zn -1.39 -0.66 2.39; Zn -2.22 1.87 -0.03; O 0.58 0.63 -2.79; O 1.51 -2.46 -0.81; Zn 0.47 1.98 2.21; O -1.25 -2.17 -1.81; Zn 1.48 -1.16 2.46; O 0.25 0.24 3.14; O -2.63 0.84 -1.62; O 2.91 -0.47 1.43; Zn 3.02 1.24 0.30; O -2.50 0.98 1.89; O 3.17 -0.06 -1.36", "its_own_atoms'_wavenumbers_cm⁻¹": [1402, 218, 190, 172, 148, 136], "formation_energy_eV": {"r²SCAN": 0.57, "HSE06": 1.21, "DD-PBE0": 1.2, "HISS": 1.18, "HSE06, relaxed": 1.16}, "to_add_for_a_free_energy_eV": {"against": "0.2 bar of O₂", "100 °C": 0.64, "250 °C": 0.88}}, {"charge": "−1", "starting_structures": "14, of which 1 shared their charge with a band, or had another spin on the molecule", "it_is": "a superoxide ion", "bonds": ["O–O at 1.329 Å"], "its_anions": [{"atom": "O", "its_metals_(and_how_many_O_each_has)": "Ga at 2.11 Å (4 O), Zn at 2.26 Å (3 O), Zn at 2.34 Å (4 O)", "Bader_charge_e": -0.47, "spin": 0.39}, {"atom": "O", "its_metals_(and_how_many_O_each_has)": "Zn at 2.05 Å (3 O)", "Bader_charge_e": -0.37, "spin": 0.47}], "from_the_chosen_site_Å": 3.31, "film's_change": {"furthest_move": "O by 0.84 Å", "move_over_0.5_Å": "2 O", "bonds_broken": "1 Zn–O", "bonds_made": "1 Zn–O"}, "atoms_within_3.5_Å_xyz": "O 0.50 -0.07 0.44; O -0.50 0.07 -0.44; Zn 0.22 0.81 -2.21; Ga 2.19 -0.93 -0.48; Zn -0.16 -1.07 2.35; Zn 0.67 1.81 1.81; O 1.13 -2.42 -0.42; O -1.90 -0.99 1.66; O 2.12 0.43 -1.82; Zn -2.39 0.84 1.31; O -1.13 2.37 1.34; Zn -1.89 -2.32 0.25; O -1.29 2.11 -1.89; O 2.16 2.21 0.61; O 0.31 0.59 3.26; O 3.11 -0.46 1.09; O -1.63 -2.46 -1.74", "its_own_atoms'_wavenumbers_cm⁻¹": [1144, 448, 341, 260, 240, 158], "highest_filled_Kohn–Sham_level,_where_it's_over_the_valence_edge_and_lies_at_the_defect,_from_the_conduction_edge_eV": {"r²SCAN": -0.99, "HSE06, relaxed": -2.15}, "formation_energy_eV": {"r²SCAN": 0.03, "HSE06": 0.25, "DD-PBE0": -0.22, "HISS": -0.25, "HSE06, relaxed": 0.23}, "of_which_the_images'_correction_in_r²SCAN_eV": 0.12, "to_add_for_a_free_energy_eV": {"against": "0.2 bar of O₂", "100 °C": 0.72}}, {"charge": "−2", "starting_structures": "40", "it_is": "a peroxide ion", "bonds": ["O–O at 1.497 Å"], "its_anions": [{"atom": "O", "its_metals_(and_how_many_O_each_has)": "Ga at 2.09 Å (4 O), Zn at 2.13 Å (3 O), Zn at 2.18 Å (3 O)", "Bader_charge_e": -0.73}, {"atom": "O", "its_metals_(and_how_many_O_each_has)": "Zn at 1.97 Å (3 O), Zn at 2.09 Å (3 O)", "Bader_charge_e": -0.71}], "from_the_chosen_site_Å": 3.1, "film's_change": {"furthest_move": "O by 2.39 Å", "move_over_0.5_Å": "3 O and 3 Zn", "bonds_broken": "4 Zn–O", "bonds_made": "4 Zn–O"}, "atoms_within_3.5_Å_xyz": "O 0.56 0.33 -0.37; O -0.56 -0.33 0.37; Zn 1.03 1.81 1.10; Zn -1.30 -2.04 -0.26; Zn -0.64 -0.39 2.45; Ga 2.47 -0.39 -0.82; Zn 0.52 1.21 -2.37; Zn -2.26 1.47 1.02; O -0.72 2.72 0.99; O 0.69 0.90 2.84; O 1.95 -2.21 -0.89; O -1.08 -2.13 -2.21; O 2.43 0.98 -2.13; O 3.31 0.09 0.76; O -0.94 2.49 -2.19", "its_own_atoms'_wavenumbers_cm⁻¹": [804, 461, 389, 327, 287, 200], "formation_energy_eV": {"r²SCAN": -0.76, "HSE06": -0.85, "DD-PBE0": -1.79, "HISS": -1.84, "HSE06, relaxed": -0.88}, "of_which_the_images'_correction_in_r²SCAN_eV": 0.42, "to_add_for_a_free_energy_eV": {"against": "0.2 bar of O₂"}}], "between_the_charges'_forms_in_r²SCAN_Å": {"0 and −1": 6.4, "0 and −2": 5.8, "−1 and −2": 0.8}, "levels_from_the_conduction_edge_eV": {"(0/−2)": {"r²SCAN": -0.66, "HSE06": -1.03, "DD-PBE0": -1.5, "HISS": -1.51, "HSE06, relaxed": -1.02}, "(0/−1)": {"r²SCAN": -0.53, "HSE06": -0.96, "DD-PBE0": -1.43, "HISS": -1.43, "HSE06, relaxed": -0.93}, "(−1/−2)": {"r²SCAN": -0.8, "HSE06": -1.1, "DD-PBE0": -1.57, "HISS": -1.6, "HSE06, relaxed": -1.11}}, "correlation_energy_U,_the_second_electron's_level_less_the_first's_eV": {"r²SCAN": -0.27, "HSE06": -0.14, "DD-PBE0": -0.14, "HISS": -0.17, "HSE06, relaxed": -0.17}, "stablest_of_these_charges_at_the_conduction_edge,_before_any_hop": {"r²SCAN": "−2", "HSE06": "−2", "DD-PBE0": "−2", "HISS": "−2", "HSE06, relaxed": "−2"}, "those_methods_agree_on_it": true, "notes": ["At charge −2, the film doesn't go back once the defect is undone, but in r²SCAN stays 0.29 eV over where it began."], "note_on_the_runs": "A run of rough relaxations has up to four, with the time of all and the steps of the longest.", "run_times": ["rough r²SCAN relaxations of a search, in our DFT code, 7 runs (152 atoms): 341 to 2,043 s each on 8 vCPUs (AMD EPYC, Intel Xeon).", "rough r²SCAN relaxations of a search, in our DFT code, 29 runs (150 to 152 atoms): 62 to 1,285 s each on 4 vCPUs (AMD EPYC, Intel Xeon).", "relaxations with a learned potential, and not DFT, 2 runs (152 atoms): 5 to 6 s each on one shared H100.", "r²SCAN relaxation and single point, in our DFT code (152 atoms): 500 s on 16 vCPUs (AMD EPYC).", "single points in HSE06, DD-PBE0, HISS, with the search for lower states, in our DFT code, 3 runs (152 atoms): 34 to 160 s each on one H100.", "HSE06 relaxation and single point, in our DFT code, 3 runs (152 atoms): 19 to 65 s each on one H100.", "r²SCAN force constants by finite differences, in our DFT code, 4 runs (150 to 152 atoms): 260 to 843 s each on 8 vCPUs (AMD EPYC, Intel Xeon).", "r²SCAN relaxation and single point, in our DFT code, 4 runs (150 to 152 atoms): 126 to 339 s each on 8 vCPUs (AMD EPYC, Intel Xeon).", "the molecule O₂ in each method, in our DFT code (2 atoms): 270 s on 8 vCPUs (AMD EPYC).", "single points in HSE06, DD-PBE0, HISS, with the search for lower states, in our DFT code (150 atoms): 496 s on 16 vCPUs (AMD EPYC).", "HSE06 relaxation and single point, in our DFT code (150 atoms): 290 s on 16 vCPUs (AMD EPYC).", "single points in r²SCAN, HSE06, DD-PBE0, HISS, with the search for lower states, in our DFT code (150 atoms): 4,962 s on 16 vCPUs (Intel Xeon).", "single points in HSE06, with the search for lower states, in our DFT code (150 atoms): 33 s on one H100."]}